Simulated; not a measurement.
{"film": "amorphous LaAlO₃", "guest": "Fe", "method": "Plane-wave PAW DFT in our DFT code, at Γ, in fixed periodic cells with one added atom of the guest. Many starts were proposed by a learned potential, and r²SCAN found every structure here, with a cutoff of 330 eV, coarse grids and a held total spin. Energies are single points at those structures, with a free spin and the program's search for lower electronic states, in r²SCAN, r²SCAN+rVV10 and PBEsol at 570 eV, and in HSE06 and DD-PBE0 at 510 eV. (The cutoffs are smooth, and the program's warnings quote their upper ends, 10% higher.) Another method may prefer another site, spin or path than r²SCAN's. DD-PBE0 is PBE0 with 1/ε∞ of exact exchange, here 0.29. A full shell with a wide gap was tested for a magnetic state only in r²SCAN. There is no spin–orbit coupling, and no thermal or zero-point term. A cell's highest filled and lowest empty Kohn–Sham levels are given where they lie at the guest, shifted for its images, which can put them outside the gap.", "cells": "The film is modelled by 6 periodic cells, with no surface, which were chosen from 8 for a low energy and a wide gap. First the learned potential PET-MAD-S 1.6 quenched them from the melt at a median rate of about 60 K/ps, with springs to keep hot anions from pairing. r²SCAN, in an earlier build of our DFT code, then aged each by keeping whichever of over 100 local disturbances lowered it, and r²SCAN+rVV10 relaxed it to zero stress. This record uses 2 of them.", "check_against_measurements": "We found no measured energy of solution or charge level to check these against. Ten ions' bonds in silica, two silicate glasses and As₂Se₃ were a mean of 3.7% from those in X-ray absorption, and mostly too long, which missed our mark of 3%. The measured ions have compensating charges nearby, which these lack, and six are in a glass of another composition.", "known_errors": "Cells scatter by a median 0.14 eV, and in 10 trials another seed's first search moved the stablest energy by a mean of 0.15 eV (each about 6% of a typical one), and at worst by 0.65 eV. In cells four times as large, 9 energies at charge +1 moved by a mean of 0.02 eV (about 1%), 16 at +2 by 0.10 eV (2%), and 10 at higher charges by 0.25 eV (5%), and at worst by 0.53 eV. About a tenth of charged sites have a potential that is centred away from the guest, and can be further off. VASP's r²SCAN, at the same structures, differed from 21 energies of solution by a mean of 0.04 eV (1.5%). A search twice as hard found a site over 0.1 eV lower for 16 of 81 charges, and ended that much higher for 3. Real films have rarer and deeper sites, and other defects, than a few small cells do, and their density may differ.", "film_alone": {"atoms_in_a_cell": {"Al": 21, "La": 21, "O": 63}, "density_g_per_cm3": 4.99, "r²SCAN_permittivity_at_Γ_as_a_median_of_three_cells": {"static": 16.14, "optical": 3.48}, "gap_at_Γ_eV": {"r²SCAN": 4.15, "r²SCAN+rVV10": 4.06, "PBEsol": 3.61, "HSE06": 5.2, "DD-PBE0": 6.3}}, "definitions": "An energy of solution is that of moving one atom from its own crystal (ferromagnetic bcc Fe, relaxed in each semilocal method on a dense mesh), or from the vacuum, to the lowest site found in a cell. Any electrons go to or from the middle of that method's gap. A real contact sets another Fermi level, and each eV higher adds the charge × 1 eV, so a negative energy needn't mean that the metal dissolves. A charge is the whole cell's, and needn't be the guest's oxidation state. Its images are corrected by Kumagai and Oba's scheme. Charges from −1 to +3 were tried. A learned potential relaxed over 100 starts in a cell, in its voids and its bonds, and at each charge r²SCAN relaxed the lowest few and some others. In cell 1 r²SCAN also started from low sites found there for W, Pd and Cu. In cell 2 r²SCAN also started from low sites found there for Cu, Mg and Ti. The guest replaces no atom, so a slow reaction with the film could end lower. A charge has values only if r²SCAN leaves no loose electron, hole or spin in the film in at least half of the cells, though the film's own bonds may take up or give a pair of electrons. A level under 0 or over the gap lies in a band. Two of the film's atoms count as bonded up to 0.33 Å over their covalent radii's sum, unless both are Si, Ge, B or P and they share two or more N, O or C neighbours. A bond is listed as broken or made only if their distance also changes by over 0.5 Å, and a metal's contacts with metals, Si or Ge aren't listed.", "stablest_charge_at_mid-gap": {"r²SCAN": "+2", "r²SCAN+rVV10": "+2", "PBEsol": "+2", "HSE06": "+2", "DD-PBE0": "+2"}, "its_mean_energy_of_solution_eV": {"from_its_crystal": {"r²SCAN": 0.13, "r²SCAN+rVV10": -0.03, "PBEsol": 0.8}, "from_the_free_atom": {"r²SCAN": -4.49, "r²SCAN+rVV10": -4.91, "PBEsol": -4.86, "HSE06": -4.36, "DD-PBE0": -4.53}}, "references'_moments_μB": {"the_free_atom": 4.0, "an_atom_of_its_crystal": {"r²SCAN": 2.6, "r²SCAN+rVV10": 2.6, "PBEsol": 2.1}}, "mean_charge_levels_over_the_valence_edge_eV": {"r²SCAN": {"+3/+2": 1.66, "+2/+1": 3.16, "+1/0": 3.57, "0/−1": 3.76}, "r²SCAN+rVV10": {"+3/+2": 1.66, "+2/+1": 3.11, "+1/0": 3.57, "0/−1": 3.73}, "PBEsol": {"+3/+2": 1.33, "+2/+1": 2.76, "+1/0": 2.77, "0/−1": 3.55}, "HSE06": {"+3/+2": 2.09, "+2/+1": 4.28, "+1/−1": 4.45}, "DD-PBE0": {"+3/+2": 2.68, "+2/+1": 4.98, "+1/−1": 5.12}}, "methods_agree_on": {"the_stablest_charge": true, "the_sign_from_its_crystal": false, "the_sign_from_the_free_atom": true}, "by_charge": {"−1": {"mean_from_its_crystal_eV": {"r²SCAN": 4.39, "r²SCAN+rVV10": 4.29, "PBEsol": 4.46}, "mean_from_the_free_atom_eV": {"r²SCAN": -0.24, "r²SCAN+rVV10": -0.6, "PBEsol": -1.2, "HSE06": 1.03, "DD-PBE0": 1.25}, "r²SCAN_lowest_sites": {"cell 1": {"from_its_crystal_eV": 4.73, "charge_correction_in_that_eV": 0.08, "film's_bonds_changed": {"broken": {"La–O": 2}, "made": {"Al–O": 1, "La–O": 3}}, "neighbours_Å": "O 1.99, Al 2.82, La 2.84, Al 2.94", "guest's_Bader_charge_e": -0.21, "cell's_moment_μB": 3.0, "guest's_Hirshfeld_moment_μB": 2.99, "highest_filled_level": {"over_the_film's_valence_edge_eV": 2.72, "share_on_the_guest": 0.73}, "lowest_empty_level": {"over_the_film's_valence_edge_eV": 4.1, "share_on_the_guest": 0.54}, "atoms_within_3.6_Å_of_the_guest_xyz": "O 0.89 1.36 -1.15; Al 0.01 -2.59 -1.11; La 2.32 -1.28 1.01; O 0.41 1.56 2.40; O -2.80 -0.77 0.05; Al -2.40 -0.49 -1.63; Al -0.40 2.01 -2.18; O -1.88 2.38 0.66; O -1.79 0.95 -2.36; O -1.40 -1.85 -2.12; O 3.03 1.21 1.18; La -2.81 0.69 1.95; O 1.45 -3.19 -0.26; La 1.89 -0.21 -2.98"}, "cell 2": {"from_its_crystal_eV": 4.05, "charge_correction_in_that_eV": 0.06, "film's_bonds_changed": {"broken": {"La–O": 1}, "made": {"La–O": 1}}, "neighbours_Å": "O 1.82, O 1.90, La 3.50", "guest's_Bader_charge_e": -0.07, "cell's_moment_μB": 1.0, "guest's_Hirshfeld_moment_μB": 2.03, "atoms_within_3.6_Å_of_the_guest_xyz": "O -1.49 -0.51 -0.90; O 1.65 0.72 0.59; Al -0.60 -1.13 -2.33; Al 2.31 -0.79 1.25; La 1.88 1.14 -1.89; La 0.42 3.01 1.02; O 1.30 -1.67 2.43; La -2.41 1.82 -1.20; O -2.90 1.13 0.97; O -0.60 1.81 2.71; O -0.15 -2.79 -1.87; Al -2.07 0.93 2.48; O -0.33 1.82 -2.91; La 0.43 -3.37 0.85; O 0.85 -0.74 -3.34; La -3.16 -1.60 0.61"}}}, "0": {"mean_from_its_crystal_eV": {"r²SCAN": 2.71, "r²SCAN+rVV10": 2.59, "PBEsol": 2.71}, "mean_from_the_free_atom_eV": {"r²SCAN": -1.92, "r²SCAN+rVV10": -2.29, "PBEsol": -2.94, "HSE06": -0.83, "DD-PBE0": -0.67}, "r²SCAN_lowest_sites": {"cell 1": {"from_its_crystal_eV": 3.15, "film's_bonds_changed": "none", "neighbours_Å": "O 1.87, O 2.02, O 2.23, O 2.37", "guest's_Bader_charge_e": 0.39, "cell's_moment_μB": 2.0, "guest's_Hirshfeld_moment_μB": 2.39, "highest_filled_level": {"over_the_film's_valence_edge_eV": 2.94, "share_on_the_guest": 0.73}, "atoms_within_3.6_Å_of_the_guest_xyz": "O -1.68 -0.01 -0.82; O 1.17 -0.26 1.63; O 1.64 0.74 -1.31; O 1.12 -1.99 -0.65; Al 1.93 -1.64 0.86; La -0.39 1.21 -2.55; Al 0.30 0.75 2.78; Al 2.23 -0.89 -1.69; La -2.19 1.88 0.61; La 2.47 1.60 0.54; Al -2.74 -1.37 -0.48; O -1.38 1.21 2.80; O 3.27 -0.92 0.02; O 1.16 -0.99 -3.17"}, "cell 2": {"from_its_crystal_eV": 2.27, "film's_bonds_changed": {"broken": {"La–O": 1}, "made": {"La–O": 1}}, "neighbours_Å": "O 1.82, O 1.84, La 3.63", "guest's_Bader_charge_e": 0.19, "cell's_moment_μB": 2.0, "guest's_Hirshfeld_moment_μB": 2.11, "highest_filled_level": {"over_the_film's_valence_edge_eV": 2.94, "share_on_the_guest": 0.79}, "atoms_within_3.6_Å_of_the_guest_xyz": "O -1.48 -0.55 -0.90; O 1.64 0.65 0.53; Al -0.57 -1.14 -2.33; Al 2.35 -0.81 1.26; La 1.96 1.11 -1.93; O 1.25 -1.64 2.38; O -2.84 1.11 0.94; La 0.43 3.06 1.01; O -0.56 1.80 2.65; La -2.43 1.77 -1.26; Al -2.03 0.91 2.46; O -0.10 -2.79 -1.85; O -0.31 1.77 -2.87; O 2.75 -2.14 0.18; O 0.89 -0.77 -3.33; La -3.13 -1.64 0.60"}}}, "+1": {"mean_from_its_crystal_eV": {"r²SCAN": 1.22, "r²SCAN+rVV10": 1.05, "PBEsol": 1.75}, "mean_from_the_free_atom_eV": {"r²SCAN": -3.41, "r²SCAN+rVV10": -3.83, "PBEsol": -3.9, "HSE06": -2.68, "DD-PBE0": -2.7}, "r²SCAN_lowest_sites": {"cell 1": {"from_its_crystal_eV": 1.36, "charge_correction_in_that_eV": 0.04, "film's_bonds_changed": {"broken": {"Al–O": 1, "La–O": 8}, "made": {"La–O": 13}}, "neighbours_Å": "O 1.83, O 1.85", "guest's_Bader_charge_e": 0.74, "cell's_moment_μB": 3.0, "guest's_Hirshfeld_moment_μB": 2.89, "highest_filled_level": {"over_the_film's_valence_edge_eV": 2.09, "share_on_the_guest": 0.84}, "atoms_within_3.6_Å_of_the_guest_xyz": "O -0.51 -0.91 -1.50; O 0.38 0.42 1.76; O 2.19 -1.49 0.51; Al 1.89 -0.51 1.91; Al -1.43 -2.34 -1.00; O -2.84 0.84 -0.44; La -2.00 -0.55 2.24; O -0.89 2.98 1.08; O -2.28 -2.38 0.57; O -0.95 1.98 -2.60; O 3.05 0.78 1.71"}, "cell 2": {"from_its_crystal_eV": 1.08, "charge_correction_in_that_eV": 0.12, "film's_bonds_changed": {"broken": {"Al–O": 2, "La–O": 9}, "made": {"Al–O": 3, "La–O": 12}}, "neighbours_Å": "O 1.83, O 1.90, O 2.04", "guest's_Bader_charge_e": 0.81, "cell's_moment_μB": 3.0, "guest's_Hirshfeld_moment_μB": 2.91, "highest_filled_level": {"over_the_film's_valence_edge_eV": 2.28, "share_on_the_guest": 0.81}, "atoms_within_3.6_Å_of_the_guest_xyz": "O 0.98 0.45 -1.48; O -1.05 1.03 1.20; O -0.72 -1.71 0.86; Al 1.76 -1.05 -2.02; O 1.02 -2.52 -1.51; La -2.35 2.18 -0.27; Al 0.28 -2.79 1.80; La -2.16 -0.54 2.54; La 0.30 2.65 2.08; O -3.18 -0.89 -0.80; La -1.24 -3.12 -1.24"}}}, "+2": {"mean_from_its_crystal_eV": {"r²SCAN": 0.13, "r²SCAN+rVV10": -0.03, "PBEsol": 0.8}, "mean_from_the_free_atom_eV": {"r²SCAN": -4.49, "r²SCAN+rVV10": -4.91, "PBEsol": -4.86, "HSE06": -4.36, "DD-PBE0": -4.53}, "r²SCAN_lowest_sites": {"cell 1": {"from_its_crystal_eV": 0.05, "charge_correction_in_that_eV": 0.26, "film's_bonds_changed": {"broken": {"Al–O": 1, "La–O": 7}, "made": {"La–O": 12}}, "neighbours_Å": "O 1.93, O 1.98, O 2.02, O 2.07", "guest's_Bader_charge_e": 1.35, "cell's_moment_μB": 4.0, "guest's_Hirshfeld_moment_μB": 3.54, "highest_filled_level": {"over_the_film's_valence_edge_eV": 1.45, "share_on_the_guest": 0.82}, "lowest_empty_level": {"over_the_film's_valence_edge_eV": 3.33, "share_on_the_guest": 0.79}, "atoms_within_3.6_Å_of_the_guest_xyz": "O 0.83 -0.65 1.62; O 0.24 -1.37 -1.41; O -0.01 1.90 0.69; O -1.98 0.28 -0.53; O -0.17 1.40 -2.65; La -1.23 -1.64 2.40; Al -0.59 -2.92 -1.14; Al 2.49 -1.19 1.73; La -1.32 2.83 -0.99; La -1.69 -0.38 -2.90; O -1.50 -3.03 0.40; Al -3.38 0.37 0.53; La 2.12 2.58 1.27"}, "cell 2": {"from_its_crystal_eV": 0.22, "charge_correction_in_that_eV": 0.3, "film's_bonds_changed": {"broken": {"Al–O": 3, "La–O": 4}, "made": {"Al–O": 4, "La–O": 6}}, "neighbours_Å": "O 1.96, O 1.97, O 1.98, O 2.07", "guest's_Bader_charge_e": 1.37, "cell's_moment_μB": 4.0, "guest's_Hirshfeld_moment_μB": 3.53, "highest_filled_level": {"over_the_film's_valence_edge_eV": 2.2, "share_on_the_guest": 0.85}, "lowest_empty_level": {"over_the_film's_valence_edge_eV": 3.49, "share_on_the_guest": 0.64}, "atoms_within_3.6_Å_of_the_guest_xyz": "O -1.92 0.13 -0.35; O 1.60 -0.44 -1.06; O 0.19 -0.78 1.81; O 1.09 1.68 0.51; Al 2.83 -1.35 -0.22; Al 0.99 -2.30 2.08; Al 0.26 3.17 0.71; O -1.14 2.70 1.66; La -1.87 -0.17 -2.81; Al -3.14 -1.26 -0.14; La 1.81 2.10 -2.02; La -0.54 0.74 3.33; O -2.15 -2.49 -1.14; O 2.33 -2.52 0.96"}}}, "+3": {"mean_from_its_crystal_eV": {"r²SCAN": 0.55, "r²SCAN+rVV10": 0.35, "PBEsol": 1.27}, "mean_from_the_free_atom_eV": {"r²SCAN": -4.08, "r²SCAN+rVV10": -4.54, "PBEsol": -4.38, "HSE06": -3.86, "DD-PBE0": -4.06}, "r²SCAN_lowest_sites": {"cell 1": {"from_its_crystal_eV": 0.79, "charge_correction_in_that_eV": 0.74, "film's_bonds_changed": {"broken": {"Al–O": 1, "La–O": 10}, "made": {"La–O": 13}}, "neighbours_Å": "O 1.93, O 1.93, O 1.97, O 2.02, O 2.14", "guest's_Bader_charge_e": 1.8, "cell's_moment_μB": 5.0, "guest's_Hirshfeld_moment_μB": 4.05, "highest_filled_level": {"over_the_film's_valence_edge_eV": -0.29, "share_on_the_guest": 0.32}, "lowest_empty_level": {"over_the_film's_valence_edge_eV": 1.49, "share_on_the_guest": 0.78}, "atoms_within_3.6_Å_of_the_guest_xyz": "O 0.77 -0.73 1.61; O -1.92 -0.13 -0.05; O 0.25 -1.59 -1.13; O -0.04 1.79 0.93; O 0.00 1.01 -1.89; La -1.47 2.77 -0.61; La -1.71 -0.62 -2.64; Al -0.59 -3.11 -0.79; La -1.30 -1.61 2.61; Al 2.40 -1.29 1.96; Al 1.36 1.89 -2.59; Al -3.41 0.19 0.86"}, "cell 2": {"from_its_crystal_eV": 0.31, "charge_correction_in_that_eV": 0.83, "film's_bonds_changed": {"broken": {"Al–O": 1, "La–O": 17}, "made": {"Al–O": 1, "La–O": 12}}, "neighbours_Å": "O 1.86, O 1.92, O 1.94, O 1.99, O 2.22", "guest's_Bader_charge_e": 1.78, "cell's_moment_μB": 5.0, "guest's_Hirshfeld_moment_μB": 4.02, "highest_filled_level": {"over_the_film's_valence_edge_eV": 0.15, "share_on_the_guest": 0.34}, "lowest_empty_level": {"over_the_film's_valence_edge_eV": 2.45, "share_on_the_guest": 0.82}, "atoms_within_3.6_Å_of_the_guest_xyz": "O -0.72 -1.71 0.17; O 1.89 0.09 -0.32; O -0.25 0.63 -1.82; O 0.22 1.27 1.52; O -2.09 0.70 0.30; Al -1.49 1.16 1.89; Al 2.81 -0.86 0.78; O 1.73 -1.60 1.95; Al -0.12 -0.53 -3.13; La -3.05 -1.45 0.55; La 2.28 1.44 -2.13; O 0.35 -2.16 -2.69; La -2.44 1.79 -1.75"}}}}, "doubts": ["Some of these results are doubtful; see the notes after them."], "notes_on_the_results": {"doubts": ["At charge −1 in cell 2, in r²SCAN, r²SCAN+rVV10, HSE06 and DD-PBE0, much of the spin lies in the film, away from the guest.", "At charge −1 in cell 2, the program questions the state or energy in PBEsol (changed_orbitals).", "At charge −1, the cells' sites rank quite differently in DD-PBE0 than in r²SCAN, so the mean there is probably too high, and its levels unsure."]}, "run_times": ["the guest's starting places, by geometry alone, 2 runs: 5 to 6 s each on 4 vCPUs (AMD EPYC 9755).", "relaxations with a learned potential, and not DFT, 20 runs (106 atoms): 6 to 20 s each on one shared H100.", "relaxations at each charge, in r²SCAN at the searches' cutoff, in our DFT code, 2 runs (106 atoms): 371 to 485 s each on one H100.", "relaxations at each charge, in r²SCAN at the searches' cutoff, in our DFT code, 11 runs (106 atoms): 1,069 to 6,767 s each on 4 vCPUs (AMD EPYC 9755).", "relaxations of the film with the guest taken out, in r²SCAN at the searches' cutoff, in our DFT code, 7 runs (105 atoms): 173 to 1,191 s each on 4 vCPUs (AMD EPYC 9755).", "single points in r²SCAN, with the search for lower states, in our DFT code, 7 runs (105 atoms): 123 to 252 s each on 8 vCPUs (AMD EPYC 9755).", "single points in r²SCAN, then r²SCAN+rVV10, then PBEsol, with the search for lower states, in our DFT code, 12 runs (105 to 106 atoms): 85 to 875 s each on 8 vCPUs (AMD EPYC, AMD EPYC 9755, Intel Xeon).", "single points in HSE06, then DD-PBE0, with the search for lower states, in our DFT code, 2 runs (105 atoms): 16 to 19 s each on one H200.", "single points in HSE06, then DD-PBE0, with the search for lower states, in our DFT code, 10 runs (106 atoms): 35 to 55 s each on one H100.", "the free atom in r²SCAN, in our DFT code (1 atoms): 56 s on 8 vCPUs (AMD EPYC).", "the free atom in r²SCAN+rVV10, in our DFT code (1 atoms): 90 s on 8 vCPUs (AMD EPYC).", "the free atom in PBEsol, in our DFT code (1 atoms): 75 s on 8 vCPUs (AMD EPYC).", "the free atom in HSE06, in our DFT code (1 atoms): 60 s on 8 vCPUs (AMD EPYC).", "the free atom in DD-PBE0, in our DFT code (1 atoms): 120 s on 8 vCPUs (AMD EPYC 9755).", "the guest's own crystal, relaxed in r²SCAN, in our DFT code (1 atoms): 8 s on 8 vCPUs (AMD EPYC).", "the guest's own crystal, relaxed in r²SCAN+rVV10, in our DFT code (1 atoms): 10 s on 8 vCPUs (AMD EPYC).", "the guest's own crystal, relaxed in PBEsol, in our DFT code (1 atoms): 7 s on 8 vCPUs (AMD EPYC)."]}